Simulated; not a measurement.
{"property": "adsorption energy", "adsorbate": "MeCHO", "adsorbate_name": "acetaldehyde", "adsorbate_formula": "C2H4O", "surface": "W(110), with half a layer of O in threefold hollows (2×1)", "series": ["Adsorption of aldehydes and ketones on W(110), with half a layer of O in threefold hollows (2×1), changing the groups on the carbonyl", "Adsorption of MeCHO on metals with adsorbed O, changing the metal, with its usual cover of O"], "definition": "The energy of the slab with one adsorbate, less those of the relaxed clean slab and the free adsorbate, so that a negative one means binding. It has no zero-point, thermal or spin–orbit term.", "method": "Plane-wave PAW DFT, with a dipole correction and Gaussian smearing of 0.2 eV, extrapolated to none. r²SCAN+rVV10 relaxed the slabs at a cutoff of 570 eV with a Γ-centred 3×3 mesh. rev-vdW-DF2 and vdW-DF2 each relaxed the lowest structure and its references again, with no search of its own (so a looser form may be lower in it) and with the slab scaled to its own lattice, at 510 eV (570 for vdW-DF2). The free adsorbate is in a box, at Γ with 0.01 eV of smearing. The DFT code's cutoffs are the middle of a smooth edge, and its single points have its search for lower electronic states. The slab's runs have no spin.", "slab": "The slab was cut from the bulk crystal, with 4 atomic layers. The lowest 2 are held at the bulk's places. Its cell has 64 W and 8 O, and one adsorbate on one side, which is 0.88 per nm².", "search": "The learned potential PET-MAD with D3 and another learned potential proposed poses from 240 starts and 48 further moves. DFT took a few steps in 10 trials, and went on to relax 4. The search was for the whole molecule, and didn't look for its reactions, whose products may lie much lower. Starts were put in contact, so a barrier may lie between the gas and a structure here.", "known_errors": "This sort of face wasn't checked against measurements. On others r²SCAN+rVV10 mostly bound small adsorbates too strongly, with mean errors of 23% for atoms, radicals and CO on bare metals, 31% for other molecules there and 41% on bare conducting compounds. Against the RPA on its own structures, on Cu, Ru, Mo and TiN, r²SCAN+rVV10 bound molecules more strongly by 0.42 eV on average (44%, in 38 cases), and atoms and radicals by 0.45 eV (12%, in 17). rev-vdW-DF2 did so by 21% and 13%. In 70 random cases, two searches that were at least as thorough as this one differed by over 0.05 eV in five (by up to 1.2 eV, or about 50%), and in a sixth only one of them found a minimum with the molecule whole. So a lower structure is missed in a few per cent or more. In 25 cases, 1.3 to 2 times the area moved the energy by 0.02 eV on average (1%), and 0.19 at most. On ten metallic faces two more held layers moved CO's and O's energies by 0.06 eV on average (2%), and by 0.13 at most.", "adsorption_energy_eV": {"r²SCAN+rVV10": -1.76, "rev-vdW-DF2": -1.52, "vdW-DF2": -0.91}, "agreement": "The 3 functionals agree on the sign. They span 0.85 eV, or 48% of r²SCAN+rVV10's value.", "log10_of_the_desorption_rate_per_s": {"about": "Only an estimate, which takes the binding energy for the barrier. Its prefactor of 1e16 per second is assumed, and could be off by two or three powers of ten. Each 0.1 eV of error in the energy is about another, and r²SCAN+rVV10 mostly binds too strongly, so the true rate is probably higher, and may lie outside the range. A reaction may come first.", "150 °C": {"r²SCAN+rVV10": -5, "range_over_the_functionals": [-5, 5]}, "300 °C": {"r²SCAN+rVV10": 1, "range_over_the_functionals": [1, 8]}}, "in_r²SCAN+rVV10": {"geometry": {"about": "A bond here is a distance within 0.4 Å of the sum of two covalent radii, or 0.3 Å with H.", "binding": "Its O is bonded to 2 W of the surface; 1 of its C is bonded to 1 W of the surface.", "bonds_to_the_surface": {"adsorbate O (which had bonds to 1 C) to surface W (which had 1 O among its neighbours)": {"ang": [2.08], "bond_index_ICOBI": [0.47]}, "adsorbate O (which had bonds to 1 C) to surface W (which had 2 O among its neighbours)": {"ang": [2.13], "bond_index_ICOBI": [0.39]}, "adsorbate C (which had bonds to 1 C, 1 H and 1 O) to surface W (which had 1 O among its neighbours)": {"ang": [2.25], "bond_index_ICOBI": [0.57]}}, "height_of_its_lowest_O_over_the_outermost_O_ang": 0.43, "its_most_changed_bonds_free_and_adsorbed_ang": {"C–O": [[1.203, 1.47]], "C–H": [[1.114, 1.094], [1.093, 1.094], [1.087, 1.086], [1.093, 1.092]], "C–C": [[1.495, 1.512]]}, "angles_free_and_adsorbed_deg": {"at its bonded C": [[115.0, 120.3, 124.7], [106.0, 107.3, 110.3]]}, "largest_move_in_the_slab_but_for_H_ang": {"O": 0.14}, "shortest_distance_to_its_periodic_images_ang": 8.0}, "parts_of_the_energy_eV": {"straining_the_slab": 0.25, "straining_the_adsorbate": 2.91, "joining_the_two_in_those_shapes": -4.92}, "rVV10's_term_within_the_whole_eV": -0.39, "bader_charges_e": {"net_on_the_adsorbate's_atoms": -0.85, "at_its_closest_bonds_before_and_after": {"adsorbate O (which had bonds to 1 C)": [-1.17, -1.09], "surface W (which had 2 O among its neighbours)": [0.64, 0.91], "adsorbate C (which had bonds to 1 C, 1 H and 1 O)": [1.09, 0.1], "surface W (which had 1 O among its neighbours)": [0.38, 0.73]}}, "dipole_of_the_free_adsorbate_debye": 2.85, "work_function_clean_and_covered_eV": [5.13, 4.94], "d_band_centre_of_the_clean_site_from_the_fermi_level_eV": {"W": -0.18}, "other_relaxed_structures": [{"binding": "Its O is bonded to 2 W of the surface; 1 of its C is bonded to 1 O of the surface. Within the slab 1 W–O bond opened.", "closest_bonds": ["adsorbate O (which had bonds to 1 C) to surface W (which had 1 O among its neighbours), 2.09 Å", "adsorbate O (which had bonds to 1 C) to surface W (which had 1 O among its neighbours), 2.18 Å"], "energy_from_the_same_zero_eV": -1.14}], "structure": {"about": "In Å, from the slab's nearest atom, with z along the outward normal.", "cell_ang": [[10.951, 0.0, 0.0], [-3.65, 10.325, 0.0], [0.0, 0.0, 29.0]], "adsorbate": ["C -0.61 2.10 3.21", "C -1.49 1.82 2.01", "O -1.31 0.44 1.55", "H 0.45 1.96 3.00", "H -0.90 1.44 4.03", "H -0.76 3.14 3.53", "H -2.53 1.90 2.35"], "nearest_atoms_of_the_slab": ["W 0.00 0.00 0.00", "W -2.66 -0.07 -0.01", "O -4.09 0.88 1.11", "W -0.92 2.69 0.02", "O 1.47 0.91 1.13", "O 0.64 3.55 1.15", "W -3.54 2.55 -0.01", "O -3.13 -1.76 1.13", "O -4.96 3.47 1.11", "W 1.94 2.55 -0.04", "W -1.72 -2.65 -0.03", "O -0.39 6.06 1.10"]}}, "as_the_other_functionals_relaxed_it": {"rev-vdW-DF2": {"lattice_longer_by_percent": 0.3, "bond_from_its_O_to_W_ang": 2.08}, "vdW-DF2": {"lattice_longer_by_percent": 2.7, "bond_from_its_O_to_W_ang": 2.11}}, "orbital_levels_from_the_vacuum_eV": {"about": "An empty level within 1.2 eV of the vacuum is left out.", "r²SCAN+rVV10": {"free_adsorbate": {"highest_filled": -6.19, "lowest_empty": -1.66}}}, "runs_below": "They are those on the slab with its adsorbate, and any that ran out of memory. The references' had like inputs, and are left out with their warnings. The first steps were stopped after six on purpose, which the DFT code can call a failure.", "run_times": ["relaxations with a learned potential, and not DFT (79 atoms): 54 s on one shared H100.", "search for poses with the learned potential PET-MAD-S 1.6.0 and D3 (79 atoms): 488 s on 16 vCPUs (Intel Xeon).", "r²SCAN+rVV10 first steps from several poses in the DFT code, 3 runs (79 atoms): 1,977 to 2,074 s each on 8 vCPUs (AMD EPYC, Intel Xeon).", "r²SCAN+rVV10 relaxation, 4 runs (79 atoms): 870 to 1,530 s each on 8 vCPUs (Intel Xeon).", "r²SCAN+rVV10 single point, 3 runs (79 atoms): 191 to 747 s each on 16 vCPUs (AMD EPYC).", "run in the DFT code that needed more memory: 581 s on 8 vCPUs (Intel Xeon).", "rev-vdW-DF2 relaxation (79 atoms): 955 s on 8 vCPUs (Intel Xeon).", "rev-vdW-DF2 single point (79 atoms): 238 s on 16 vCPUs (Intel Xeon).", "vdW-DF2 relaxation (79 atoms): 650 s on 8 vCPUs (AMD EPYC).", "vdW-DF2 single point (79 atoms): 83 s on 16 vCPUs (AMD EPYC)."]}